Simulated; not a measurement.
{"formula": "TiS2", "space_group": "P-3m1", "property": "point defect", "of": {"defect": "interstitial Li"}, "method": {"name": "HSE06 supercell at one k-point, with the atoms held where r²SCAN+rVV10 left them after a search in PBEsol, and corrected for its size", "program": "VASP 6.6.1, with our DFT code for the band gap and the permittivities, and pydefect 0.10.1 for the correction", "known_error": "This sort of defect wasn't checked systematically, but donors' levels deeper than 0.1 eV were 0.3 eV from measured ones on average, and anion vacancies' 0.5 eV."}, "notes": ["Charges from +1 to −1 were calculated, in a supercell of 54 atoms whose images lie 10.2 Å apart. There, at one mean-value k-point, away from Γ, VASP relaxed eight defect structures with PBEsol, and then, with r²SCAN+rVV10, the best at each charge that the defect held. A relaxation stops, often at its first step in the second functional, once it is predicted to gain under 4 meV more in the first or 8 meV in the second, and that gain is counted. One that runs out of steps may have up to 50 meV left. The size correction (after Kumagai and Oba) uses a static permittivity of 9 to 163 by axis.", "Only the nearest neighbours are listed, so longer bonds may be left out.", "A shallow level's depth isn't the hybrid's own, since the model takes its mass and permittivity from the study in r²SCAN."], "caution": "Some of these results are doubtful; see the notes after them.", "values": {"host_band_gap_eV": 0.62, "stable_charges": [1, 0], "transition_levels": [{"charges": "+1/0", "above_valence_band_eV": 0.62, "below_conduction_band_eV": 0.0, "kind": "shallow donor"}]}, "structure": {"cell": {"a": 3.411, "c": 5.74}, "sites": [["Ti", "1a", 0, 0, 0], ["S", "2d", "1/3", "2/3", 0.2448]], "relaxed_in": "r²SCAN+rVV10", "starting_structure": "a measured one from the Crystallography Open Database"}, "ground_state": {"method": "r²SCAN+rVV10", "program": "our DFT code", "energy_above_hull_meV_per_atom": 0, "magnetic_order": "none"}, "notes_on_the_results": {"notes": ["VASP then ran HSE06 on two of the defect's structures and on the perfect cell, with the atoms held. Those are the states that were stable in r²SCAN or might become so, and the hybrid hasn't tested any other charge. The valence-band top is the perfect cell's highest level, moved by r²SCAN's step from its k-point to the true top, and the gap of 0.6 eV is HSE06's by our DFT code.", "As the Fermi level rises through the gap, the defect's charge goes from +1 to 0. (+1/0) is shallow: no deeper state of its electron was found, and a hydrogen-like model with a calculated band mass of 0.6 free-electron masses binds it by under 0.01 eV. No negative state was found to be stable in the gap.", "Counting from the valence-band top, the study from r²SCAN+rVV10's energies, in the same gap, has (+1/0) shallow, under 0.01 eV from the conduction-band bottom by a hydrogen-like model.", "At a charge of +1, it has 6 S at 2.49 Å.", "In HSE06 some of the charge is in a band at a charge of 0, so that state is left out.", "These further numbers aren't settled. A state at a charge of 0 isn't counted, since some of the charge is in a band. If it is counted, then by HSE06's own states, at +1 and 0, (+1/0) lies 0.24 eV inside the conduction band. The energy of so spread an electron depends on the cell. At its one k-point, the perfect crystal's lowest empty level lies 0.33 eV above the conduction-band bottom, and the electron gains up to 0.13 eV by exchange with itself.", "The remaining notes are on the crystal's structure and ground state.", "In r²SCAN+rVV10, a gap as narrow as this crystal's is often half the real one, or less."]}, "run_times": {"this_property": ["Our DFT code, r²SCAN single point, 2 runs (3 atoms): 4 s (196 k-points) and 5 s (847 k-points) on 4 vCPUs (AMD EPYC).", "Our DFT code, r²SCAN single point with band energies, 4 runs (3 atoms): from 4 s (450 k-points, bands at 6 k-points) to 6 s (450 k-points, bands at 232 k-points) on 4 vCPUs (AMD EPYC), summing to 20 s.", "Our DFT code, HSE06 single point with band energies (3 atoms, 288 k-points, bands at 3 k-points): 19 s on 16 vCPUs (AMD EPYC).", "Our DFT code, HSE06 single point (3 atoms, 288 k-points): 8 s on 16 vCPUs (AMD EPYC).", "Our DFT code, r²SCAN DFPT Γ-point phonons, permittivity and Born charges with their ground state (3 atoms, 847 k-points, 1,372-point k-mesh for the density and further k-points of its own for the field's response): 27 s on 16 vCPUs (AMD EPYC).", "pydefect, finite-size charge corrections, 9 runs: 3 to 4 s each on 4 vCPUs (AMD EPYC), summing to 29 s.", "Its runs, timed or not, include those on the perfect crystal, and the semilocal search for the defect's structures."]}}